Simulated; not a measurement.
{"property": "adsorption energy beyond DFT", "adsorbate": "HCl", "adsorbate_name": "hydrogen chloride", "adsorbate_formula": "HCl", "surface": "bare Pt(111)", "series": ["Adsorption of the hydrides of Si, P, S and Cl on bare Pt(111), changing the element", "Adsorption of the hydrogen halides on bare Pt(111), changing the halogen", "Adsorption of chlorinating gases on bare Pt(111), changing the gas", "Adsorption of HCl on the close-packed faces of bare metals, changing the metal"], "definition": "The energy of the slab with one adsorbate, less those of the relaxed clean slab and the free adsorbate, so that a negative one means binding. It has no zero-point, thermal or spin–orbit term.", "slab": "The slab was cut from the bulk crystal, with 4 atomic layers. The lowest 2 are held at the bulk's places. Its cell has 64 Pt, and one adsorbate on one side, which is 0.94 per nm².", "structures": "A value beyond DFT is from single points on r²SCAN+rVV10's lattice and structures, and not at its own minimum. The structure with the adsorbate is the lowest found in which it stays whole, from poses that learned potentials proposed. Its Cl is bonded to 1 Pt of the surface.", "methods": {"RPA": "Exact exchange and the RPA's correlation on PBEsol's orbitals, with PAW, cutoffs of 570 eV for the orbitals and 200 eV for the response, and the DFT code's own corrections for that cutoff and for the mesh. It takes the whole slab, without spin, in a cell 22 Å high, with a shifted 2×2 mesh, and the free adsorbate in a box. The slab has Fermi–Dirac smearing of 0.1 eV.", "the functionals": "Plane-wave PAW DFT, with a dipole correction and Gaussian smearing of 0.2 eV, extrapolated to none. r²SCAN+rVV10 relaxed the slabs at a cutoff of 570 eV with a Γ-centred 3×3 mesh. rev-vdW-DF2, vdW-DF2 and RPBE each relaxed the lowest structure and its references again, with no search of its own (so a looser form may be lower in it) and with the slab scaled to its own lattice, at 510 eV (570 for vdW-DF2). The free adsorbate is in a box, at Γ with 0.01 eV of smearing. The DFT code's cutoffs are the middle of a smooth edge, and its single points have its search for lower electronic states. The slab's runs have no spin."}, "known_errors": {"beyond DFT": "This sort of face and adsorbate is unchecked against measurements. Against 16 measured energies of NH₃ and small organic molecules on Cu, Ag, Au and Pt, RPA erred by 0.12 eV (18%) on average, and missed our marks for changes between like cases; r²SCAN+rVV10 erred by 0.22 eV (31%) in the same cases. In tests of convergence alone, a finer mesh or a higher response cutoff moved the RPA by 0.01 eV (1%) on average.", "the functionals": "Against 16 measured energies of NH₃ and small organic molecules on Cu, Ag, Au and Pt, r²SCAN+rVV10 failed our check. It missed them by 0.22 eV on average (31% of their mean), always binding too strongly, and changes between like cases by 0.22 eV (42%). The other methods' errors in the energies were 11% in rev-vdW-DF2, 34% in vdW-DF2 and 55% in RPBE (4 cases). None of those adsorbates had Cl. Against the RPA on its own structures, on Cu, Ru, Mo and TiN, r²SCAN+rVV10 bound molecules more strongly by 0.42 eV on average (44%, in 38 cases), and atoms and radicals by 0.45 eV (12%, in 17). rev-vdW-DF2 did so by 21% and 13%. In 70 random cases, two searches that were at least as thorough as this one differed by over 0.05 eV in five (by up to 1.2 eV, or about 50%), and in a sixth only one of them found a minimum with the molecule whole. So a lower structure is missed in a few per cent or more. In 25 cases, 1.3 to 2 times the area moved the energy by 0.02 eV on average (1%), and 0.19 at most. On ten metallic faces two more held layers moved CO's and O's energies by 0.06 eV on average (2%), and by 0.13 at most."}, "notes": ["The energies here count from the unsheared slab, with the crystal's own stacking.", "In r²SCAN+rVV10 the search also met a lower product of a reaction, so the whole adsorbate is at best metastable."], "adsorption_energy_eV": {"RPA": -0.13, "r²SCAN+rVV10": -0.35, "rev-vdW-DF2": -0.26, "vdW-DF2": -0.2, "RPBE": -0.02}, "agreement": "All the methods agree on the sign.", "structure": {"about": "In Å, from the slab's nearest atom, with z along the outward normal.", "cell_ang": [[11.102, 0.0, 0.0], [-5.551, 9.615, 0.0], [0.0, 0.0, 24.0]], "adsorbate": ["Cl 1.25 2.16 2.77", "H 0.62 1.08 2.42"], "nearest_atoms_of_the_slab": ["Pt 0.00 0.00 0.00", "Pt 1.40 2.42 0.02", "Pt -1.39 2.41 -0.01", "Pt 2.79 0.00 -0.01", "Pt 4.19 2.41 -0.01", "Pt 0.00 4.83 -0.01", "Pt 2.79 4.83 -0.01", "Pt -2.77 0.01 0.00", "Pt 1.39 -2.39 0.00", "Pt -1.38 -2.39 0.00"]}, "run_times": ["the RPA on PBEsol's orbitals, in the DFT code, 3 runs (2 to 66 atoms): 21 to 174 s each on one H200."]}